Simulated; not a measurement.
{"formula": "PbTi3O7", "space_group": "P2_1/m", "property": "surface energy and band edges", "of": {"face": "(1 0 0)", "termination": "half a plane of Pb, with O at 0.29 Å beneath it as cut"}, "method": {"name": "r²SCAN on a slab, with HSE06 for the band edges that are marked so", "program": "dft", "known_error": "In our tests on ten faces, ionisation energies were on average 0.4 eV off in HSE06 and 0.8 in r²SCAN, and up to 1.1 and 1.7 too low (MgO), and seven faces' affinities 0.3 and 0.4 eV off on average, and up to 0.9 and 1.2; the surface energy is untested."}, "notes": ["The cut leaves half of one plane on each side, and a face that ends in a whole plane can have very different values.", "The cut breaks 12.2 Pb–O (2.34 to 2.58 Å) and 4.9 Ti–O (1.95 Å) bonds per nm², for the two new faces together.", "The slab is bare and stoichiometric. A learned potential (PET-OMat) chose its cut and starting positions, from which r²SCAN relaxed it, with its middle held. A reconstruction may have been missed.", "The values leave out spin–orbit coupling.", "The remaining notes are on the crystal's structure and ground state.", "The gap in r²SCAN is typically 20 to 30% too narrow, by our tests."], "structure": {"cell": {"a": 6.607, "b": 3.805, "c": 10.757, "beta": 98.2}, "sites": [["Pb", "2e", 0.0042, 0.25, 0.1503], ["Ti", "2e", 0.2538, 0.25, 0.6553], ["Ti", "2e", 0.5517, 0.25, 0.8986], ["Ti", "2e", 0.6942, 0.25, 0.5653], ["O", "2e", 0.2504, 0.25, 0.8237], ["O", "2e", 0.3556, 0.25, 0.4787], ["O", "2e", 0.4741, 0.25, 0.0732], ["O", "2e", 0.566, 0.25, 0.7143], ["O", "2e", 0.7443, 0.25, 0.383], ["O", "2e", 0.8324, 0.25, 0.9443], ["O", "2e", 0.9553, 0.25, 0.629]], "relaxed_in": "r²SCAN", "starting_structure": "a calculated one from the Materials Project", "slab": {"atoms": 132, "thickness_A": 19.6, "surface_cell": {"a": 7.61, "b": 10.76, "gamma": 90.0}}}, "values": {"surface_energy_J_per_m2": 0.65, "ionisation_energy_eV": 5.56, "electron_affinity_eV": 3.2, "ionisation_energy_hse06_eV": 6.0, "electron_affinity_hse06_eV": 2.68, "gap_at_face_eV": 2.36, "tensile_surface_stress_averaged_over_directions_N_per_m": 1.4, "outer_atoms_move_out_from_slab_middle_A": {"Pb": {"least": -0.23, "greatest": 0.34}}}, "ground_state": {"method": "r²SCAN", "program": "dft", "energy_above_hull_meV_per_atom": 0, "magnetic_order": "none"}, "run_times": {"this_property": ["The learned potential PET-OMat, first guess at the structure, which DFT may not use (22 atoms): 12 s on 4 vCPUs (AMD EPYC).", "The learned potential PET-OMat, screening and relaxations of candidate slabs, 4 runs: from 69 s (at most 128 atoms, 1 face) to 6.1 min (at most 128 atoms, 14 faces) on 16 vCPUs, summing to 14 min.", "r²SCAN relaxation in a fixed cell, 6 runs (cell with vacuum): from 55 s (44 atoms, 9 k-points, 5 steps) to 10 min (88 atoms, 9 k-points, 9 steps) on 16 vCPUs, summing to 30 min.", "r²SCAN single point, 9 runs: from 11 s (44 atoms, 24 k-points) to 4.6 min (132 atoms, 6 k-points, cell with vacuum) on 16 vCPUs, summing to 9.2 min.", "r²SCAN single point, 3 runs: from 11 s (22 atoms, 60 k-points) to 29 s (44 atoms, 4 k-points, cell with vacuum) on 4 vCPUs (AMD EPYC), summing to 63 s.", "r²SCAN single point with band energies, 3 runs (cell with vacuum): from 1.8 min (66 atoms, 12 k-points, bands at 21 k-points) to 8.9 min (132 atoms, 6 k-points, bands at 17 k-points) on 16 vCPUs, summing to 13 min.", "r²SCAN single point with band energies, 2 runs (22 atoms, bands at 1 k-point): 8 s (30 k-points) and 9 s (36 k-points) on 4 vCPUs (AMD EPYC).", "HSE06 single point with band energies (22 atoms, 36 k-points, bands at 5 k-points): 1.8 min on 16 vCPUs (AMD EPYC).", "HSE06 single point, 2 runs (44 atoms, 4 k-points, cell with vacuum): 4.7 to 8.5 min each on 16 vCPUs (AMD EPYC).", "HSE06 single point (88 atoms, 4 k-points, cell with vacuum): 94 min on 32 vCPUs (AMD EPYC).", "Together these used 72 vCPU-hours.", "These runs were for 3 cuts of its faces together."]}}